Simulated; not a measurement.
{"formula": "Li2EuGeS4", "space_group": "I-42m", "property": "relaxed structure and ground state", "method": {"name": "PBEsol", "program": "dft", "in_general": "The crystal is relaxed with density functional theory in a plane-wave PAW code, using PBEsol, a GGA functional, with spin. DFT starts from a learned potential's guess (PET-MAD or PET-OMat) where that lies near the starting structure, and from the starting structure too where the guess goes far. A few collinear magnetic orders are tried wherever a moment survives, and the relaxation keeps the starting symmetry unless such an order lowers it. All this is at 0 K, for perfectly ordered crystals, without zero-point energy, spin–orbit coupling, a Hubbard U or long-range dispersion forces.", "caveats": ["PBEsol puts Eu's filled 4f levels too high, which narrows the gap of a compound of divalent Eu or closes it, and its volume can be 10% too small.", "The ground state's runs didn't search the filling of the open d or f shell, so a state of lower energy, perhaps with a gap, may have been missed."]}, "notes": ["PBEsol puts Eu's filled 4f levels too high, which narrows the gap of a compound of divalent Eu or closes it, and its volume can be 10% too small."], "caution": "Some of these results are doubtful; see the notes after them.", "structure": {"cell": {"a": 6.491, "c": 7.467}, "sites": [["Li", "4d", 0, 0.5, 0.25], ["Eu", "2a", 0, 0, 0], ["Ge", "2b", 0, 0, 0.5], ["S", "8i", 0.2, 0.2, 0.3312]], "relaxed_in": "PBEsol", "starting_structure": "a measured one from the Crystallography Open Database", "before_relaxation": {"space_group": "I-42m", "cell": {"a": 6.545, "c": 7.696}, "sites": [["Li", "4d", 0, 0.5, 0.25], ["Eu", "2a", 0, 0, 0], ["Ge", "2b", 0, 0, 0.5], ["S", "8i", 0.1964, 0.1964, 0.3364]]}}, "values": {"volume_Å3_per_atom": 19.66, "density_g_per_cm3": 3.87, "formation_energy_eV_per_atom": -1.266, "band_gap_eV": 0.09, "least_direct_gap_eV": 0.11, "magnetic_order": "antiferromagnetic", "net_spin_moment_μB_per_formula_unit": 0.0, "largest_atomic_spin_moment_μB": 6.78}, "measured": ["Measured at an unlisted temperature: a = 6.545 Å and c = 7.696 Å (Aitken et al., Chemistry of Materials, 2001; COD 4000111). The relaxed volume is 4.6% smaller. In the measured cell, the relaxed fractional coordinates put every atom within 0.06 Å of its measured place."], "notes_on_the_results": {"notes": ["Relaxed Li₂EuGeS₄: space group I-42m, 8 atoms in the primitive cell, 19.66 Å³ per atom, 3.87 g/cm³", "Neighbours: Li has 4 S at 2.42 Å [LiS₄, with angles of 94 and 151°]. Eu has 8 S (4 at 3.03 and 4 at 3.08 Å) [EuS₈ triangular dodecahedron]. Ge has 4 S at 2.23 Å [GeS₄ tetrahedron]. S has 1 Ge at 2.23 Å, 2 Li at 2.42 Å and 2 Eu at 3.03 and 3.08 Å. The shortest Li–Li distance is 3.73 Å, Eu–Ge 3.73 Å, Li–Eu 3.74 Å and Li–Ge 3.74 Å.", "Formation energy: −1.266 eV per atom, from bcc Li (space group Im-3m), bcc Eu (space group Im-3m, antiferromagnetic in PBEsol), Ge (space group Fd-3m) and orthorhombic S₈ (space group Fddd).", "Magnetism: undecided, since the lowest states are too close to rank with confidence. One has a net moment of 7.0 μB per formula unit, and the results here are for another, which is antiferromagnetic, with no net moment. Spins are opposed in half of the Eu–Eu pairs at 5.92 Å and in all at 6.49 Å. The spins form (111) layers 2.0 Å apart, two up and two down. The pairs that S bridges at over 140° are Eu–S–Eu at 5.92 Å (151°), half opposed. The moments within atomic spheres, whose radii are about 0.4 of each atom's shortest bond and so grow with it, are Eu ±6.78 μB.", "This is the lowest state found from six collinear starts. On the structure relaxed from parallel spins, rougher runs with fewer k-points give the states these energies in meV per Eu, by the share of Eu–Eu pairs that are opposed: this order (half at 5.92 Å, all at 6.49 Å and all at 7.47 Å), −0.8; half at 5.92 Å, half at 6.49 Å and all at 7.47 Å, −0.8; half at 5.92 Å, all at 6.49 Å and none at 7.47 Å, −0.5; parallel, 0; all at 5.92 Å, none at 6.49 Å and none at 7.47 Å, +0.2. With the full k-points, and relaxed only where that promised a gain, this state lies 0.9 meV per Eu below parallel spins. This order promised next to none, so its structure is the one to which the parallel start relaxed. The list leaves out further states, from +0.2 up.", "Band gap (PBEsol): 0.09 eV, indirect. The least direct gap is 0.11 eV. That is in the zone of the magnetic cell, which is 4 times as large as the crystal's primitive cell and folds its bands. But PBEsol puts europium's filled 4f states too high, so the real gap may be much wider."], "on_the_method": {"caveats": ["The least direct gap is 0.11 eV. That is in the zone of the magnetic cell, which is 4 times as large as the crystal's primitive cell and folds its bands. But PBEsol puts europium's filled 4f states too high, so the real gap may be much wider."]}}, "run_times": {"this_calculation": ["The learned potential PET-OMat, first guess at the structure, which DFT may not use (8 atoms): 9 s on 4 vCPUs (Intel Xeon).", "PBEsol single point, 11 runs (spin-polarised): from 7 s (8 atoms, 192 k-points, light settings) to 50 s (32 atoms, 3×3×3 k-mesh, light settings) on 4 vCPUs (AMD EPYC), summing to 3.3 min.", "PBEsol single point, 5 runs (spin-polarised): from 8 s (16 atoms, 108 k-points, light settings) to 27 s (32 atoms, 144 k-points) on 16 vCPUs (AMD EPYC), summing to 69 s.", "PBEsol relaxation (8 atoms, 5×5×5 k-mesh, spin-polarised, 6 steps): 19 s on 4 vCPUs (AMD EPYC).", "PBEsol single point with band energies, 2 runs (32 atoms, 144 k-points, spin-polarised): 26 s (bands at 16 k-points) and 65 s (bands at 59 k-points) on 16 vCPUs (AMD EPYC).", "Together these used 58 vCPU-minutes."]}}